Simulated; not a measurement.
{"series": "SiH3N(C(CH3)(NCH(CH3)2))(CH(CH3)2)*, on the clean faces of conductors", "what_changes": "the face", "about": "These values are gathered from the members' own records, and the series may have further members that aren't given here. A pair of members is compared in the methods that have both. The methods disagree on it if two put it in opposite orders, each by more than any stated margin, and it's otherwise too close to tell if one is within that margin. Signs are counted likewise. A percentage is null where the mean size is within the margin. Agreement between methods doesn't show that they're right.", "quantities": [{"quantity": "the energy of SiH3N(C(CH3)(NCH(CH3)2))(CH(CH3)2)(g) → SiH3N(C(CH3)(NCH(CH3)2))(CH(CH3)2)*, in eV", "methods_and_checks": ["Plane-wave PAW DFT. rev-vdW-DF2 made the structures and vibrations, from starts that learned potentials proposed, and r²SCAN+rVV10, optB88-vdW and RPBE are single points on those structures. optB88-vdW is close kin to rev-vdW-DF2, so their agreement shows little, and RPBE has no dispersion, so it binds large fragments too weakly. A star marks what is adsorbed. Each fragment is alone in its cell on a clean face, where a film that grows is crowded and rough. Energies are electronic, with no zero-point energy unless they say so. Against 9 binding energies of H, O and small molecules on Ru, Rh and Ir, derived from measurements, the mean absolute error was 0.33 eV (29% of the mean size) in rev-vdW-DF2, 0.49 (43%) in r²SCAN+rVV10, 0.33 (29%) in optB88-vdW and 0.29 (25%) in RPBE. In rev-vdW-DF2, all of them were too strong. RPBE's error is mostly that of NH₃ and two alkanes, which it binds too weakly or not at all. In rev-vdW-DF2, 7 differences between them of over 0.2 eV (0.61 on average) were 25% off, and 100% had the right sign. So rev-vdW-DF2 missed our pass mark (0.2 eV and 25%, with differences under 50% off and 85% right in sign). Trends between faces are barely tested. No measured case had a halogen, a precursor or a large ligand, or was on Mo or a compound."], "members": [{"member": "Co(0001)", "note": "In DFT 1 of its 4 starts didn't stay whole, and the lowest of those became SiHN(C(CH3)(NCH(CH3)2))(CH(CH3)2)* + 2 H*, so this minimum may be a high and short-lived one, whose energy is no guide to how strongly the face binds it.", "rev-vdW-DF2": -0.52, "r²SCAN+rVV10": -0.7, "optB88-vdW": -0.71}, {"member": "CoSi(100)", "note": "In DFT 1 of its 4 starts didn't stay whole, and the lowest of those became SiH2N(C(CH3)(NCH(CH3)2))(CH(CH3)2)* + H*, so this minimum may be a high and short-lived one, whose energy is no guide to how strongly the face binds it.", "rev-vdW-DF2": -2.53, "r²SCAN+rVV10": -2.86, "optB88-vdW": -2.51}, {"member": "CoSi₂(110)", "note": "In DFT 3 of its 5 starts didn't stay whole, and the lowest of those became SiH2N(C(CH3)(NCH(CH3)2))(CH(CH3)2)* + H*, so this minimum may be a high and short-lived one, whose energy is no guide to how strongly the face binds it.", "rev-vdW-DF2": -0.78, "r²SCAN+rVV10": -0.99, "optB88-vdW": -0.89}, {"member": "CoSi₂(111)", "rev-vdW-DF2": -0.98, "r²SCAN+rVV10": -1.12, "optB88-vdW": -1.1}, {"member": "Cu(111)", "rev-vdW-DF2": -0.9, "r²SCAN+rVV10": -1.52, "optB88-vdW": -0.89}, {"member": "NiSi(010)", "rev-vdW-DF2": -2.29, "r²SCAN+rVV10": -2.7, "optB88-vdW": -2.22}, {"member": "NiSi(111)", "rev-vdW-DF2": -1.36, "r²SCAN+rVV10": -1.55, "optB88-vdW": -1.49}, {"member": "NiSi₂(111)", "rev-vdW-DF2": -0.65, "r²SCAN+rVV10": -0.68, "optB88-vdW": -0.85}, {"member": "δ-Ni₂Si(100)", "rev-vdW-DF2": -2.77, "r²SCAN+rVV10": -3.19, "optB88-vdW": -2.74}]}]}